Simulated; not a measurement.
{"formula": "Ni2Pd5", "space_group": "C2/c", "property": "Bader charges", "method": {"name": "r²SCAN, with Bader's analysis of the density", "program": "our DFT code", "known_error": "In our tests on over 100 crystals, our DFT code's and VASP's mean charges of an element differed by 0.01 e in the median, and by about 0.3 e at most, in perchlorates, where our DFT code's match a calculation with all the electrons."}, "notes": ["Sites are numbered by element in the order of the structure's list, and are given only where an element's atoms differ by 0.05 e or more.", "A Bader charge is not an oxidation state: in a salt it's usually smaller, and in an alloy it also counts how the atoms share the space.", "Our own script averages the atoms' charges, and gives any maximum of the density on a bond between two like atoms of a non-metal or metalloid to those atoms.", "Electrons between the atoms, as in an electride, count as an atom's unless the density has a maximum there.", "The remaining notes are on the crystal's structure and ground state.", "r²SCAN can give a metal moments that are too large, or that the real one lacks, and can choose the wrong order."], "caution": "The crystal's structure or ground state is in some doubt; see the notes after the results.", "structure": {"cell": {"a": 12.117, "b": 4.643, "c": 7.005, "beta": 94.46}, "sites": [["Ni", "8f", 0.0715, 0.1816, 0.1092], ["Pd", "4e", 0, 0.7089, 0.25], ["Pd", "8f", 0.1326, 0.3266, 0.4577], ["Pd", "8f", 0.2158, 0.1649, 0.822]], "relaxed_in": "r²SCAN", "starting_structure": "a calculated one from the Alexandria database"}, "values": {"mean_charges_e": {"Ni": 0.39, "Pd": -0.15}, "charges_of_unlike_sites_e": {"Pd1": -0.19, "Pd2": -0.17, "Pd3": -0.12}, "mean_basin_volumes_Å3": {"Ni": 11.0, "Pd": 15.2}}, "ground_state": {"method": "r²SCAN", "program": "our DFT code", "energy_above_hull_meV_per_atom": 49, "magnetic_order": "ferromagnetic"}, "notes_on_the_results": {"notes": ["The remaining notes are on the crystal's structure and ground state.", "Another structure of this formula, one from our own calculations in space group I4/mmm, lies 48 meV per atom below the crystal."]}, "run_times": {"this_property": ["Our DFT code, r²SCAN single point with Bader charges (14 atoms, 480 k-points, spin-polarised): 2.1 min on 16 vCPUs (AMD EPYC)."]}}